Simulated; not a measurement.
{"formula": "YAg2ScO4", "space_group": "P-3m1", "property": "spin–orbit splittings at the band edges", "method": {"name": "r²SCAN with spin–orbit coupling", "program": "dft", "known_error": "In our tests on 11 semiconductors with no atom heavier than tellurium, r²SCAN's split-off energies were typically 5% under the measured ones (in Carrier and Wei, arXiv:cond-mat/0403409), while its gaps are usually too narrow, and its spin splittings have had only one test against measurement (Sakano et al., arXiv:1205.3005)."}, "notes": ["The bands, and so the gap, were made self-consistent with spin–orbit coupling, with no atom moved.", "The crystal has an inversion, which with time reversal keeps every level twofold, so no band's spins are split.", "The remaining notes are on the crystal's structure and ground state.", "r²SCAN puts Cu's and Ag's filled d levels too high, so such a compound's gap is typically 0.8 to 1.5 eV too narrow, and can close."], "values": {"r²SCAN_gap_without_the_coupling_eV": 2.72, "r²SCAN_gap_with_the_coupling_eV": 2.7, "valence_top_at": "M", "conduction_bottom_at": "Γ", "valence_spin_splitting_meV": 0, "valence_spin_splitting_coefficient_α_eV_Å": 0, "conduction_spin_splitting_meV": 0, "conduction_spin_splitting_coefficient_α_eV_Å": 0}, "structure": {"cell": {"a": 3.357, "c": 12.421}, "sites": [["Ag", "2d", "1/3", "2/3", 0.2561], ["Y", "1a", 0, 0, 0], ["Sc", "1b", 0, 0, 0.5], ["O", "2d", "1/3", "2/3", 0.0898], ["O", "2d", "1/3", "2/3", 0.4225]], "relaxed_in": "r²SCAN", "starting_structure": "a calculated one from the Open Quantum Materials Database"}, "ground_state": {"method": "r²SCAN", "program": "dft", "energy_above_hull_meV_per_atom": 41, "magnetic_order": "none"}, "notes_on_the_results": {"notes": ["Without the coupling, neither edge is a threefold level that lies clear of the other bands, so no split-off energy is given."]}, "run_times": {"this_property": ["r²SCAN+SOC single point with band energies (8 atoms, 98 k-points, with a search for the band edges over many further k-points): 9 s on 16 vCPUs (AMD EPYC)."]}}